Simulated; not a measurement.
{"formula": "InP", "space_group": "F-43m", "property": "point defect", "of": {"defect": "B on P's site"}, "method": {"name": "DD-RSH-CAM supercell at one k-point, with the atoms relaxed from where r²SCAN+rVV10 left them after a search in PBEsol, and corrected for its size, with r²SCAN+rVV10's changes of energy in a larger supercell of 128 atoms", "program": "VASP 6.6.1, with our DFT code for the band gap and the permittivities, and pydefect 0.10.1 for the correction", "known_error": "This sort of defect wasn't checked systematically, but donors' levels deeper than 0.1 eV were 0.4 eV from measured ones on average, and anion vacancies' 0.2 eV; those tests had no larger supercell and no relaxation in the hybrid. This method failed a later check on impurities of many sorts, though it would have passed without the cases in Ge. It missed 6 of 24 measured levels, and we allowed at most a fifth. With each missed one put at a band edge, it was off by 19% of the gap on average, and a guess of mid-gap by 28%. That leaves out 82 more, which it hadn't settled or hadn't been run for. Of the 17 in hosts other than Ge it missed 3, and was off by 14%, against that guess's 25%."}, "notes": ["Charges from 0 to −2 were calculated, in a supercell of 54 atoms whose images lie 12.5 Å apart. There, at one mean-value k-point, away from Γ, VASP relaxed nine defect structures with PBEsol, and then, with r²SCAN+rVV10, the best at each charge that the defect held. A relaxation stops, often at its first step in the second functional, once it is predicted to gain under 4 meV more in the first or 8 meV in the second, and that gain is counted. One that runs out of steps may have up to 50 meV left. The size correction (after Kumagai and Oba) uses a static permittivity of 12.5.", "Each charge's spin was chosen at a k-point that splits degenerate levels, and in PBEsol unless another came close there, so a higher one may be the true one. Only the nearest neighbours are listed, so longer bonds may be left out."], "caution": "Some of these results are doubtful; see the notes after them.", "structure": {"cell": {"a": 5.886}, "sites": [["In", "4a", 0, 0, 0], ["P", "4c", 0.25, 0.25, 0.25]], "relaxed_in": "r²SCAN+rVV10", "starting_structure": "a measured one from the Crystallography Open Database"}, "values": {"host_band_gap_eV": 1.46, "stable_charges": [0, -1, -2], "further_charges_may_be_stable": true, "transition_levels": [{"charges": "0/-1", "above_valence_band_eV": null, "below_conduction_band_eV": null}, {"charges": "-1/-2", "above_valence_band_eV": 0.85, "below_conduction_band_eV": 0.6}], "capture_of_a_carrier": {"charge_before": -2, "captures": "hole", "zero_phonon_line_eV": 0.85, "relaxation_energy_eV": 0.19, "mean_phonon_energy_meV": 31, "huang_rhys_factor": 6.3, "classical_barrier_to_nonradiative_capture_eV": 0.56, "emission_peak_if_radiative_eV": 0.66, "emission_width_at_300_K_eV": 0.25}}, "ground_state": {"method": "r²SCAN+rVV10", "program": "our DFT code", "energy_above_hull_meV_per_atom": 0, "magnetic_order": "none"}, "notes_on_the_results": {"notes": ["VASP then relaxed the perfect cell and three of the defect's structures in DD-RSH-CAM, on the same lattice but without dispersion forces. The perfect cell's atoms hardly moved. The valence-band top is the perfect cell's highest level, moved by r²SCAN's step from its k-point to the true top, and the gap of 1.5 eV is DD-RSH-CAM's by our DFT code. DD-RSH-CAM's share of exact exchange falls from 100% at short range to 10% at long range, which is the inverse of the crystal's electronic permittivity, and is half way between at 0.4 Å.", "A carrier that is widely spread in r²SCAN isn't shown to be localised in the hybrid. In so small a cell its exchange with itself and the size correction then make its level too deep, so that isn't settled. In our tests such acceptors came out 0.15 to 0.35 eV deeper than measured.", "With r²SCAN+rVV10, VASP also relaxed the states that are stable or nearly so in a larger supercell, of 128 atoms whose images lie 16.6 Å apart, and corrected them likewise. That changed their energies by +0.04 eV at 0, +0.08 eV at −1 and −0.01 eV at −2. DD-RSH-CAM wasn't run in that cell, and its energies at those charges are given the same changes.", "As the Fermi level rises through the gap, the defect's charge goes from 0 to −1, then −2. (0/−1) isn't settled, and came out 0.43 eV above the valence-band top and 1.02 eV below the conduction-band bottom. (−1/−2) lies 0.85 eV above the valence-band top and 0.60 eV below the conduction-band bottom. No positive state was found to be stable in the gap.", "Counting from the valence-band top, the study from r²SCAN+rVV10's energies, in HSE06's gap of 1.4 eV, has (0/−1) at 0.11 eV; (−1/−2) at 0.77 eV. That puts (0/−1) 1.31 eV and (−1/−2) 0.65 eV below HSE06's conduction-band bottom.", "At a charge of −2, it has 4 In at 2.25 Å, where P had 4 In at 2.55 Å. At a charge of −1, with one unpaired electron, it has 4 In at 2.26 to 2.32 Å, where P had 4 In at 2.55 Å. At a charge of 0, with two unpaired electrons and 33% of the atoms' spin on one B, it has 4 In at 2.31 to 2.43 Å, where P had 4 In at 2.55 Å.", "The defect's own relaxation in DD-RSH-CAM gained 0.06 eV at 0, 0.02 eV at −1 and 0.01 eV at −2.", "At a charge of −2 the defect can capture a hole from the valence-band top, which frees 0.85 eV. The atoms then move, by 2.2 amu^½ Å in mass-weighted distance, and give 0.19 eV to phonons, so the emission peaks at 0.66 eV. Of that relaxation, 0.04 eV is the correction for the cell's size, mostly for the ions' polarisation beyond it. The motion and its forces are only those within the cell. By the forces that set off that motion, the phonons' mean energy is 31 meV, and so the Huang–Rhys factor is 6.3. That makes the band 0.18 eV wide at half its height in the cold, and 0.25 eV at 300 K. The two states' parabolas cross 0.56 eV up, which is the classical barrier to capture without light. Any error in DD-RSH-CAM's gap passes into these energies. Stiff modes rule the phonons' mean energy, so the Huang–Rhys factor is a lower bound. This hybrid's light wasn't checked against measurement.", "No run was made at a positive charge, since the search stops where PBEsol shows no level of the defect's own for more holes, so such a state isn't ruled out.", "In r²SCAN another spin lay about as low at a charge of 0. The hybrid wasn't run with that spin, so such a charge may be more stable than it seems here.", "The functionals r²SCAN+rVV10, HSE06 and DD-RSH-CAM agree that this defect can turn negative (an acceptor level), and that it is stable at a charge of 0, −1 and −2. A level counts here however deep it is, and needn't dope the crystal. Further charges may be stable in each. The one level that can be compared is (−1/−2): r²SCAN+rVV10, HSE06 and DD-RSH-CAM put it 54%, 53% and 58% of the way up their gaps, and differ by 5% of the gap. Levels that aren't settled in HSE06 or DD-RSH-CAM are left out of this comparison, and the functionals may differ more on those. These results aren't independent: each hybrid starts from r²SCAN+rVV10's structures and spins and tries no other charge, and r²SCAN+rVV10 takes HSE06's band edges.", "The remaining notes are on the crystal's structure and ground state.", "At its size, the gap in r²SCAN+rVV10 is typically 20 to 40% too narrow, by our tests, and can be under half the real one."]}, "run_times": {"this_property": ["Our DFT code, r²SCAN DFPT permittivity and Born charges with their ground state (2 atoms, 432 k-points, 2,000-point k-mesh for the density and further k-points of its own for the field's response): 9 s on 4 vCPUs (Intel Xeon).", "Our DFT code, RPA@r²SCAN dielectric matrix at one q-point with its ground state (2 atoms, 2×2×2 k-mesh, 458 empty bands, 150 eV screening cutoff): 2 s on 4 vCPUs (AMD EPYC).", "Our DFT code, DD-RSH-CAM single point (2 atoms, 7×7×7 k-mesh): 8 s on 16 vCPUs (AMD EPYC).", "Our DFT code, DD-RSH-CAM's screened stand-in single point with band energies (2 atoms, 7×7×7 k-mesh, bands at 2 k-points): 17 s on 16 vCPUs (AMD EPYC).", "Our DFT code, r²SCAN single point, 2 runs (2 atoms): 2 s (6×6×6 k-mesh) and 3 s (9×9×9 k-mesh) on 4 vCPUs (Intel Xeon).", "Our DFT code, r²SCAN single point with band energies, 3 runs (2 atoms): from 4 s (7×7×7 k-mesh, bands at 4 k-points) to 7 s (6×6×6 k-mesh, bands at 45 k-points) on 4 vCPUs, summing to 17 s.", "Our DFT code, HSE06 single point with band energies (2 atoms, 7×7×7 k-mesh, bands at 2 k-points): 11 s on 16 vCPUs (AMD EPYC).", "Our DFT code, r²SCAN DFPT Γ-point phonons, permittivity and Born charges with their ground state (2 atoms, 432 k-points, 2,000-point k-mesh for the density and further k-points of its own for the field's response): 14 s on 4 vCPUs (AMD EPYC).", "pydefect, finite-size charge corrections, 18 runs: 1 to 4 s each on 4 vCPUs (AMD EPYC), summing to 47 s.", "Its runs, timed or not, include those on the perfect crystal, and the semilocal search for the defect's structures."]}}